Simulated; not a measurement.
{"formula": "CaSc2ZrO6", "space_group": "R3", "property": "effective masses", "method": {"name": "r²SCAN without spin–orbit coupling or phonons, as the bare bands' conductivity masses, averaged over each edge's carriers at 300 K", "program": "The DFT code and BoltzTraP2 26.3.1"}, "notes": ["A carrier's mass is the harmonic mean over directions.", "The distance to the next band is the least at one k-point, among the states within 0.1 eV of the edge.", "Coordinates of k are in the reciprocal axes of the conventional cell.", "The remaining notes are on the crystal's structure and ground state.", "The gap in r²SCAN is typically 20 to 30% too narrow, by our tests."], "caution": "Some of these results are doubtful; see the notes after them.", "structure": {"cell": {"a": 5.476, "c": 14.448}, "sites": [["Ca", "3a", 0, 0, 0], ["Sc", "3a", 0, 0, 0.2203], ["Sc", "3a", 0, 0, 0.7224], ["Zr", "3a", 0, 0, 0.5124], ["O", "9b", 0.0236, 0.3503, 0.7896], ["O", "9b", 0.0767, 0.7132, 0.2839]], "relaxed_in": "r²SCAN", "starting_structure": "a calculated one from the Alexandria database"}, "values": {"electron_mass_mₑ": 4.6, "electron_masses_by_direction_mₑ": {"in the ab plane": 3.7, "along c": 8.8}, "electron_density_of_states_mass_mₑ": 16, "effective_density_of_conduction_states_at_300_K_per_cm3": 1.6e+21, "conduction_bottom_at": "near k = (0.28, 0.36, 0)", "distance_to_the_next_conduction_band_eV": 0.01, "hole_mass_mₑ": 3.8, "hole_masses_by_direction_mₑ": {"in the ab plane": 3.4, "along c": 5.0}, "hole_density_of_states_mass_mₑ": 8.7, "effective_density_of_valence_states_at_300_K_per_cm3": 6.4e+20, "valence_top_at": "zone-boundary point k = (0.5, 0, 0.5)", "distance_to_the_next_valence_band_eV": 0.06}, "ground_state": {"method": "r²SCAN", "program": "dft", "energy_above_hull_meV_per_atom": 41, "magnetic_order": "none"}, "notes_on_the_results": {"on_the_method": {"known_error": "We have no test on bands as narrow as its electrons' and holes', whose masses depend strongly on the functional, and whose real carriers often hop as small polarons."}}, "run_times": {"this_property": ["r²SCAN single point with band energies, 2 runs (10 atoms, 98 k-points): 12 s (bands at 1 k-point) and 29 s (bands at 74 k-points) on 4 vCPUs (Intel Xeon).", "r²SCAN single point with band energies, 4 runs (10 atoms, 98 k-points): from 18 s to 35 s (both of those: bands at 320 k-points) on 16 vCPUs (Intel Xeon), summing to 97 s.", "BoltzTraP2, band interpolation and Boltzmann transport (10 atoms, 6 bands, 574 irreducible k-points): 9 s on 4 vCPUs (AMD EPYC).", "Together these used 29 vCPU-minutes."]}}